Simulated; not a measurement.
{"formula": "FeAsSe", "space_group": "P2_1/c", "property": "lattice thermal conductivity", "of": {"temperature_K": 300}, "method": {"name": "the phonons' Boltzmann equation with three-phonon, four-phonon and isotope scattering, and wave-like tunnelling between branches, on forces from r²SCAN", "program": "The DFT code, phono3py 4.13 and FourPhonon 1.3, with our own scripts for the force constants", "known_error": "In our test of r²SCAN near 300 K on 44 crystals that are bonded in three dimensions, it lay typically 13% above single crystals' measured values and 50% above polycrystals', and one in ten was off by a factor of 2."}, "notes": ["The conductivity is a mean over directions, for the perfect lattice as it is at 0 K, whether or not that survives to this temperature.", "The force constants were fitted to the forces in 118 randomly displaced supercells, with Born charges found by perturbation theory with r²SCAN.", "The strongest bonds set the cubic forces' share, which says little of a loosely held atom.", "The carriers' medians are weighted by the heat that each mode carries, and that of the free path needn't be the product of the other two. These medians follow whichever modes still carry the heat, so more scattering can raise them.", "Branches are counted from the lowest at each wavevector.", "The phonons' mesh has 729 wavevectors, and a listed mode's share of the heat is that of all its equivalent wavevectors together. The modes nearest Γ also stand for the longer waves that the mesh misses, so their shares, and those of the lowest frequencies, depend on the mesh.", "Tunnelling between branches is in the conductivity, and is left out of the shares of the heat and of the medians.", "The grains' walls are taken to scatter every phonon. The values by axis within one grain include tunnelling.", "The crystal is taken as perfectly ordered, and any mixing of its elements on one kind of site, as in a solid solution, would usually lower the conductivity, and greatly if their masses differ widely.", "Wavevectors q are in the reciprocal axes of the conventional cell."], "values": {"conductivity_W_per_m_K": 25, "conductivity_by_axis_W_per_m_K": {"a": 25, "b": 25, "c": 26}, "principal_conductivities_W_per_m_K": [23, 25, 26], "isotopically_pure_conductivity_W_per_m_K": 27, "conductivity_in_100_nm_grains_W_per_m_K": 14, "conductivity_by_axis_within_one_100_nm_grain_W_per_m_K": {"a": 14, "b": 14, "c": 14}, "frequency_below_which_heat_is_carried_in_100_nm_grains_cm-1": {"50%": 119, "90%": 210}, "percent_of_heat_by_the_lowest_three_branches_in_100_nm_grains": 55, "lattice_thermal_diffusivity_mm2_per_s": 10, "isochoric_heat_capacity_MJ_per_m3_K": 2.38, "heat_carriers": {"median_free_path_nm": 69, "median_speed_km_per_s": 3.3, "median_lifetime_ps": 20, "percent_of_heat_capacity_that_carries_half_the_heat": 2.6}, "frequency_below_which_heat_is_carried_cm-1": {"50%": 97, "90%": 195}, "percent_of_heat_by_frequency_cm-1": {"0 to 25": 3, "25 to 50": 17, "50 to 75": 15, "75 to 100": 17, "100 to 125": 17, "125 to 150": 9, "150 to 175": 7, "175 to 200": 6, "200 to 225": 5, "over 225": 4}, "percent_of_heat_by_branch": {"1": 28, "2": 20, "3": 22, "4": 3, "5": 4, "6": 2, "7 to 36": 21}, "modes_that_carry_the_most_heat": [{"branch": 3, "at": "q = (1/9, 0, −1/9)", "equivalent_wavevectors": 2, "frequency_cm-1": 46, "speed_km_per_s": 6.0, "lifetime_ps": 95, "percent_of_heat": 1.6}, {"branch": 3, "at": "q = (1/9, 0, 0)", "equivalent_wavevectors": 2, "frequency_cm-1": 43, "speed_km_per_s": 6.2, "lifetime_ps": 85, "percent_of_heat": 1.5}, {"branch": 3, "at": "q = (0, 0, 1/9)", "equivalent_wavevectors": 2, "frequency_cm-1": 43, "speed_km_per_s": 6.3, "lifetime_ps": 79, "percent_of_heat": 1.4}, {"branch": 1, "at": "q = (0, 0, 1/9)", "equivalent_wavevectors": 2, "frequency_cm-1": 23, "speed_km_per_s": 3.6, "lifetime_ps": 220, "percent_of_heat": 1.3}, {"branch": 1, "at": "q = (1/9, 0, 0)", "equivalent_wavevectors": 2, "frequency_cm-1": 23, "speed_km_per_s": 3.4, "lifetime_ps": 230, "percent_of_heat": 1.2}, {"branch": 3, "at": "q = (1/9, 1/9, 0)", "equivalent_wavevectors": 4, "frequency_cm-1": 57, "speed_km_per_s": 6.0, "lifetime_ps": 40, "percent_of_heat": 1.1}, {"branch": 3, "at": "q = (0, 1/9, 1/9)", "equivalent_wavevectors": 4, "frequency_cm-1": 57, "speed_km_per_s": 6.1, "lifetime_ps": 38, "percent_of_heat": 1.1}, {"branch": 3, "at": "q = (0, 1/9, 0)", "equivalent_wavevectors": 2, "frequency_cm-1": 42, "speed_km_per_s": 6.5, "lifetime_ps": 56, "percent_of_heat": 1.0}], "heat_capacity_weighted_anharmonic_linewidth_percent_of_frequency": 0.25, "cubic_forces_at_classical_thermal_displacements_percent_of_harmonic": 12, "four_phonon_percent_of_heat_carrying_phonons_scattering": 3, "tunnelling_percent_of_conductivity": 1}, "structure": {"cell": {"a": 5.897, "b": 5.838, "c": 5.937, "beta": 112.9}, "sites": [["Fe", "4e", 0.2242, 0.0002, 0.2091], ["As", "4e", 0.3571, 0.6362, 0.123], ["Se", "4e", 0.1558, 0.1313, 0.8218]], "relaxed_in": "r²SCAN", "starting_structure": "a calculated one from the Materials Project"}, "ground_state": {"method": "r²SCAN", "program": "dft", "energy_above_hull_meV_per_atom": 82, "magnetic_order": "none"}, "notes_on_the_results": {"notes": ["The direction of the lowest principal value lies 26° from the normal to b and c.", "The conductivity would be 4% higher without four-phonon scattering, and 2% lower in the relaxation-time approximation.", "Our own correction for the longest sound waves, which phono3py's mesh samples poorly, gives 9% of the conductivity.", "By the fitted force constants, the lowest optical mode at Γ is 122 cm⁻¹, with 48% of its kinetic energy on As and 43% on Se; and the lowest mode of the waves that double the cell, at q = (1/2, 0, 0), is 85 cm⁻¹, moving the atoms mostly along c, with 47% of its kinetic energy on Se, 30% on As and 23% on Fe. A mode can be low because its atoms are heavy, so these shares needn't show which atom is held most loosely.", "A separate calculation of its harmonic spectrum, by frozen waves, found no imaginary mode at its own wavevectors.", "The remaining notes are on the crystal's structure and ground state.", "At its size, the gap in r²SCAN is typically 20 to 40% too narrow, by our tests, and can be under half the real one."]}, "run_times": {"this_property": ["Drawing of randomly displaced supercells: 2 s on 4 vCPUs (AMD EPYC).", "r²SCAN single point, 96 runs: from 9 s (48 atoms, 2×2×2 k-mesh) to 51 s (60 atoms, 16 k-points) on 16 vCPUs, summing to 38 min.", "r²SCAN single point, 26 runs (36 atoms): from 32 s (2×2×2 k-mesh) to 52 s (12 k-points) on 4 vCPUs (AMD EPYC), summing to 19 min.", "r²SCAN DFPT permittivity and Born charges with their ground state (12 atoms, 192 k-points, further k-points of its own for the field's response): 49 s on 16 vCPUs (AMD EPYC).", "phono3py and FourPhonon, phonon Boltzmann transport with three-phonon scattering and randomly sampled four-phonon processes, after a fit of force constants to given forces (12 atoms, 729 three-phonon q-points): 6.8 min on 16 vCPUs (Intel Xeon).", "Together these used 13 vCPU-hours."]}}